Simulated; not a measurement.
{"formula": "La2Ru3Ga5", "space_group": "Ibam", "property": "Bader charges", "method": {"name": "r²SCAN, with Bader's analysis of the density", "program": "our DFT code", "known_error": "In our tests on over 100 crystals, our DFT code's and VASP's mean charges of an element differed by 0.01 e in the median, and by about 0.3 e at most, in perchlorates, where our DFT code's match a calculation with all the electrons."}, "notes": ["Sites are numbered by element in the order of the structure's list, and are given only where an element's atoms differ by 0.05 e or more.", "A Bader charge is not an oxidation state: in a salt it's usually smaller, and in an alloy it also counts how the atoms share the space.", "Our own script averages the atoms' charges, and gives any maximum of the density on a bond between two like atoms of a non-metal or metalloid to those atoms.", "Electrons between the atoms, as in an electride, count as an atom's unless the density has a maximum there.", "The remaining notes are on the crystal's structure and ground state.", "r²SCAN can give a metal moments that are too large, or that the real one lacks, and can choose the wrong order."], "caution": "The crystal's structure or ground state is in some doubt; see the notes after the results.", "structure": {"cell": {"a": 10.035, "b": 12.934, "c": 5.827}, "sites": [["La", "8j", 0.2253, 0.3598, 0], ["Ru", "4a", 0, 0, 0.25], ["Ru", "8j", 0.0827, 0.649, 0], ["Ga", "4b", 0.5, 0, 0.25], ["Ga", "8g", 0, 0.2033, 0.25], ["Ga", "8j", 0.1768, 0.0877, 0]], "relaxed_in": "r²SCAN", "starting_structure": "a calculated one from the Alexandria database"}, "values": {"mean_charges_e": {"La": 1.48, "Ru": -0.86, "Ga": -0.07}, "charges_of_unlike_sites_e": {"Ru1": -0.66, "Ru2": -0.97, "Ga1": 0.06, "Ga2": -0.06, "Ga3": -0.15}, "mean_basin_volumes_Å3": {"La": 21.1, "Ru": 21.0, "Ga": 16.8}}, "ground_state": {"method": "r²SCAN", "program": "our DFT code", "energy_above_hull_meV_per_atom": 33, "magnetic_order": "ferromagnetic", "kind_of_order_is_decided_in_this_method": false}, "notes_on_the_results": {"notes": ["The remaining notes are on the crystal's structure and ground state.", "The magnetic order is undecided, since the lowest states are too close to rank with confidence.", "The ground state leaves out spin–orbit coupling, which is strong on Ru, and can change or remove the moments, and with them the order and any gap."]}, "run_times": {"this_property": ["Our DFT code, r²SCAN single point with Bader charges (20 atoms, 320 k-points, spin-polarised): 2.0 min on 16 vCPUs (Intel Xeon)."]}}